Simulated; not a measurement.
{"formula": "SrAg2RuF8", "space_group": "P2/m", "property": "orbital make-up of the electronic states", "method": {"name": "r²SCAN, with Löwdin's projections of the states", "program": "our DFT code", "known_error": "In our tests on 61 crystals, our DFT code and VASP agreed within 0.05 eV on a centre and 1 point on a share nine times in ten, but another choice of orbitals often changes a share by 10 to 60% of itself, and typically moves a centre by 0.1 eV, or by 0.3 for an early metal's d and 0.7 for a metal's p."}, "notes": ["Our DFT code projects the states on free atoms' orbitals, made orthogonal by Löwdin's method, and our own script averages over energy, so counts and shares are approximate.", "A shell's centre is the mean energy of the middle 80% of its filled states, over all its element's atoms, and its marks are the means around their 10% and 90% points. Its count includes its share of the bonds, so a formally empty shell has one too.", "What a shell has below the lowest energy that is counted, as in the 2s bands of N, O and F, is left out, so its count can be short.", "Energies are from the valence-band top, and states are counted down to −12 eV. A shell may have gaps between its marks, so its centre is a mean and needn't be a level. Weight in a distant band can pull a mark far out, and the centre too.", "The shares of the highest filled and the lowest empty state are means over any states that are degenerate with them. Those within 0.3 eV can differ, since a flatter band nearby can outweigh that state.", "The rest of the states lies in shells that aren't named, such as most elements' outer s, or in no orbital, as between the atoms. Most metals' empty p shells aren't projected on, so their neighbours' counts and shares take in part of that weight.", "The empty d shell of Sr is projected on for the shares, and not for the counts.", "The d shell of Sr is wide enough to take in part of the neighbours' states, so its weight in the filled states can be too high.", "The remaining notes are on the crystal's structure and ground state.", "r²SCAN can choose the wrong magnetic order, or give one to a crystal that really has none."], "caution": "The crystal's structure or ground state is in some doubt; see the notes after the results.", "values": {"filled_shells": {"Ag 4d": {"electrons_per_atom": 9.9, "centre_eV": -1.2, "lower_mark_eV": -2.8, "upper_mark_eV": -0.5}, "Ru 4d": {"electrons_per_atom": 5.6, "centre_eV": -3.72, "lower_mark_eV": -7.2, "upper_mark_eV": -0.2}, "F 2p": {"electrons_per_atom": 5.6, "centre_eV": -4.46, "lower_mark_eV": -6.5, "upper_mark_eV": -2.5}}, "shares_within_0.3_eV_of_the_valence_band_top_percent": {"Ag 4d": 44, "Ru 4d": 30, "F 2p": 24, "the rest": 1}, "shares_within_0.3_eV_of_the_conduction_band_bottom_percent": {"Ru 4d": 73, "F 2p": 21, "Ag 4d": 3, "the rest": 3}, "shares_of_the_highest_filled_state_percent": {"Ru 4d": 65, "F 2p": 23, "Ag 4d": 10, "the rest": 2}, "shares_of_the_lowest_empty_state_percent": {"Ru 4d": 72, "F 2p": 21, "Ag 4d": 3, "the rest": 3}}, "structure": {"cell": {"a": 4.287, "b": 7.45, "c": 5.586, "beta": 95.43}, "sites": [["Ag", "2i", 0, 0.2512, 0], ["Sr", "1g", 0.5, 0, 0.5], ["Ru", "1h", 0.5, 0.5, 0.5], ["F", "2m", -0.003, 0, 0.2575], ["F", "2n", 0.1254, 0.5, 0.2922], ["F", "4o", 0.3946, 0.2997, 0.7064]], "relaxed_in": "r²SCAN", "starting_structure": "a calculated one from the Alexandria database"}, "ground_state": {"method": "r²SCAN", "program": "our DFT code", "energy_above_hull_meV_per_atom": 45, "magnetic_order": "antiferromagnetic"}, "notes_on_the_results": {"notes": ["The remaining notes are on the crystal's structure and ground state.", "Without a U, the gap in r²SCAN of a compound with moments on an open d shell can be several times too narrow.", "The ground state leaves out spin–orbit coupling, which is strong on Ru, and can change or remove the moments, and with them the order and any gap."]}, "run_times": {"this_property": ["Our DFT code, r²SCAN single point with density of states, 2 runs (24 atoms, 96 k-points, 640-point k-mesh for the density of states, spin-polarised): 78 to 80 s each on 16 vCPUs (AMD EPYC).", "Of these, the runs added for the analysis of the shells (methods run: r²SCAN) used 21 vCPU-minutes.", "Of these, the runs added for the analysis of the band edges (methods run: r²SCAN) used 21 vCPU-minutes.", "A calculation may also rest on runs that weren't added for it."]}}